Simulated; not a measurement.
{"formula": "RbScIn2Br6", "space_group": "R-3", "property": "refractive index and optical absorption", "method": {"name": "r²SCAN+rVV10 by independent particles, moved to HSE06's gap, without excitons, local fields, phonons or spin–orbit coupling", "program": "dft", "known_error": "In our tests on 54 crystals with direct gaps over 1.2 eV, it missed the refractive index measured below the gap by 3% on average, while Abbe numbers were about a quarter too high, and absorption near the edge was often only half the measured."}, "notes": ["The onsets share the error of HSE06's gap. In our tests on 31 oxides and halides of Zn, Cd, Ga, In, Ge, Sn or Sb, HSE06's gap was nearly always narrower than the measured one, by 0.55 eV on average.", "The remaining notes are on the crystal's structure and ground state.", "The gap of a halide in r²SCAN+rVV10 is typically 25 to 35% too narrow, by our tests."], "values": {"refractive_index_at_long_wavelengths": 1.97, "electronic_permittivity": 3.88, "refractive_index_at_589_nm": 2.05, "refractive_index_at_589_nm_by_polarisation": {"across c": 2.05, "along c": 2.07}, "birefringence_at_long_wavelengths": 0.018, "birefringence_at_589_nm": 0.021, "abbe_number": 15, "onset_of_direct_absorption_at_1_per_μm_eV": 3.69, "onset_above_band_gap_eV": 0.06, "onset_of_direct_absorption_at_10_per_μm_eV": 3.8, "direct_absorption_at_589_nm_per_μm": 0, "efficiency_of_an_ideal_solar_cell_0.5_μm_thick_by_direct_absorption_percent": 0.6}, "structure": {"cell": {"a": 8.526, "c": 16.943}, "sites": [["Rb", "3a", 0, 0, 0], ["Sc", "3b", 0, 0, 0.5], ["In", "6c", 0, 0, 0.2707], ["Br", "18f", 0.0307, 0.2646, 0.5917]], "relaxed_in": "r²SCAN+rVV10", "starting_structure": "a calculated one from the Alexandria database"}, "ground_state": {"method": "r²SCAN+rVV10", "program": "dft", "energy_above_hull_meV_per_atom": 43, "magnetic_order": "none"}, "notes_on_the_results": {"notes": ["Every transition is moved up by 0.75 eV, which makes the least direct gap 3.67 eV, as in HSE06. The band gap in HSE06 is 3.63 eV, and without phonons nothing is absorbed between the two.", "The transition across r²SCAN+rVV10's least direct gap, at Γ, is weak: its Kane energy 2|p|²/m is 0.53 eV, as a mean over polarisations (0.79 across c and 0.00 along c). That is summed over the 2 transitions within about 0.03 eV of the lowest. The first transition at that point whose mean Kane energy is 1 eV or more lies 0.97 eV higher.", "The polarisations' onsets lie close together: their spread, from where one reaches 1 per μm to where all do, is 0.07 eV.", "Up to 11 eV, the mean ε₂, smoothed by 0.1 eV, has peaks of 2.1 at 4.0 eV, 6.9 at 5.8 eV and 1.9 at 8.8 eV.", "The remaining notes are on the crystal's structure and ground state.", "The crystal's relaxation began in space group R3 with 10 atoms in the primitive cell, and ended within 0.03 Å of the higher symmetry of space group R-3."]}, "run_times": {"this_property": ["HSE06 single point with band energies (10 atoms, 3×3×3 k-mesh, bands at 3 k-points): 14 s on 16 vCPUs (AMD EPYC).", "r²SCAN+rVV10 single point with independent-particle optics (10 atoms, 50 k-points, 110 bands, k·p interpolation between the k-points): 66 s on 4 vCPUs (Intel Xeon).", "r²SCAN+rVV10 single point with independent-particle optics (10 atoms, 50 k-points, 1 k-point for the optics, 30 empty bands): 44 s on 4 vCPUs (Intel Xeon).", "Together these used 11 vCPU-minutes."]}}